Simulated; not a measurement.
{"formula": "Cr2O3F", "space_group": "Imma", "property": "Bader charges", "method": {"name": "r²SCAN+U (U = 1 eV on Cr), with Bader's analysis of the density", "program": "our DFT code", "known_error": "In our tests on over 100 crystals, our DFT code's and VASP's mean charges of an element differed by 0.01 e in the median, and by about 0.3 e at most, in perchlorates, where our DFT code's match a calculation with all the electrons."}, "notes": ["A Bader charge is not an oxidation state: in a salt it's usually smaller, and in an alloy it also counts how the atoms share the space.", "Our own script averages the atoms' charges, and gives any maximum of the density on a bond between two like atoms of a non-metal or metalloid to those atoms.", "Electrons between the atoms, as in an electride, count as an atom's unless the density has a maximum there.", "The remaining notes are on the crystal's structure and ground state.", "r²SCAN+U can choose the wrong magnetic order, or give one to a crystal that really has none."], "caution": "The crystal's structure or ground state is in some doubt; see the notes after the results.", "values": {"mean_charges_e": {"Cr": 2.02, "O": -1.1, "F": -0.73}, "mean_basin_volumes_Å3": {"Cr": 7.3, "O": 11.6, "F": 10.9}}, "structure": {"cell": {"a": 5.876, "b": 6.25, "c": 6.543}, "sites": [["Cr", "4c", 0.25, 0.25, 0.25], ["Cr", "4e", 0, 0.25, 0.7174], ["O", "4e", 0, 0.25, 0.4381], ["O", "8g", 0.25, 0.5555, 0.25], ["F", "4e", 0, 0.25, 0.05]], "relaxed_in": "r²SCAN+U (U = 1 eV on Cr)", "starting_structure": "a calculated one from the Alexandria database"}, "ground_state": {"method": "r²SCAN+U", "program": "our DFT code", "energy_above_hull_meV_per_atom": 29, "magnetic_order": "ferromagnetic"}, "notes_on_the_results": {"notes": ["The remaining notes are on the crystal's structure and ground state.", "The crystal comes out as a metal with its U, which suits insulators: a U favours moments, and an order of charges or orbitals that would open a gap can be missed."]}, "run_times": {"this_property": ["Our DFT code, r²SCAN+U single point with Bader charges (12 atoms, 9×9×9 k-mesh, spin-polarised): 33 s on 16 vCPUs (AMD EPYC)."]}}